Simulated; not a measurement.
{"formula": "CdS", "space_group": "F-43m", "property": "a dopant's or impurity's charge states, levels and formation energy", "of": {"defect": "P on Cd's site"}, "series": ["Guests on Cd's site in CdS (F-43m)", "P on Cd's site in different crystals"], "results": {"r²SCAN": {"method": {"name": "r²SCAN supercell at one k-point, searched from several starting structures in PBEsol, corrected for its size, and set against HSE06's band edges, with the energies of the states that are stable or nearly so from a larger supercell of 128 atoms", "program": "VASP 6.6.1 for the supercells and the alignment of the band edges, and our DFT code for the host's permittivities, gap in HSE06 and competing phases, with our own scripts for the search, the relaxations and the size correction", "known_error": "As it's run here, against 16 measured levels of s and p elements on a site (12 in Si or Ge), this method was 0.09 eV off on average, or 7% of the gap (34% at worst), where guessing mid-gap is 31% off. That passed our mark. It gave no value for 2 more. The tests of the method as it's run here weren't blind: the calculation, and our rules for which values count, were refined after results on those cases had been seen, though nothing was fitted to them. Formation energies were checked only for 8 interstitial 3d metals in Si, and were 0.43 eV (16%) from measured ones on average, and mostly too low.", "formation_energies": "They are VASP's, all raised by 0.03 eV, which is our DFT code's difference from it on single points at a charge of +1, each with its own elements. That is because VASP's PAW files here are lighter."}, "values": {"host_band_gap_in_HSE06_eV": 2.11, "stable_charges": [3, 1], "further_charges_may_be_stable": true, "transition_levels": [{"charges": "+3/+1", "above_valence_band_eV": 0.89, "below_conduction_band_eV": 1.22}], "formation_energy_with_fermi_level_at_valence_band_top_eV": {"+3": 0.06, "+2": 1.07, "+1": 1.83}, "formation_energy_with_fermi_level_in_mid_gap_eV": 2.88, "growth_for_these_energies": {"chemical_potentials_from_elements_at_0_K_eV": {"P": 0.0, "Cd": 0.0}}, "capture_of_a_carrier": {"charge_before": 3, "captures": "electron", "zero_phonon_line_eV": 1.1, "relaxation_energy_eV": 0.67, "mean_phonon_energy_meV": 21, "huang_rhys_factor": 32.4, "classical_barrier_to_nonradiative_capture_eV": 0.07, "emission_peak_if_radiative_eV": null, "emission_width_at_300_K_eV": null}}, "bader_charges": {"method": "Bader's partition of r²SCAN's density in our DFT code, on VASP's structures and spins, in units of e. They are usually much smaller than formal charges.", "by_the_cell's_charge": {"+3": {"guest": 1.41, "atom_that_it_replaces": 0.94, "nearest_neighbours": [{"element": "S", "count": 4, "mean_charge": -0.74, "in_the_perfect_crystal": -0.94}]}, "+1": {"guest": 0.81, "atom_that_it_replaces": 0.94, "nearest_neighbours": [{"element": "S", "count": 3, "mean_charge": -0.78, "in_the_perfect_crystal": -0.94}]}}}, "second_code": {"method": "Our DFT code repeated the stable states in r²SCAN as single points on VASP's structures and spins, with its own PAW files and its own energies of the elements. It then searched each for a lower electronic state, with the spin free and the atoms held. The structures, the band edges, any change in a larger supercell and any hydrogen-like estimate are taken from the first calculation, so those aren't checked.", "levels_above_valence_band": {"(+3/+1)": {"VASP_eV": 0.89, "dft_eV": 0.89, "difference_as_percent_of_the_gap": 0.0}}, "formation_energy_from_the_elements_in_mid_gap": {"VASP_eV": 2.86, "dft_eV": 2.88, "difference_as_percent": 0.9}, "search_by_charge": {"+3": "It found no state more than 0.05 eV lower.", "+1": "It found no state more than 0.05 eV lower."}}, "g0w0": {"method": "Our DFT code ran G₀W₀ from r²SCAN, without spin–orbit coupling, on the host's own cell, with a k-mesh of 4×4×4, and on the defect's closed shells, with the supercell's 54 sites and one k-point. A closed shell's quasiparticle gives the level with the atoms held, and our own code corrects that for the cell's size, taking its charge as a point. VASP's energy of the relaxation that follows is added where an electron leaves, and subtracted where one arrives. A level that takes several electrons at once is the mean of its steps. These levels weren't converged in the cell's size or checked against measurements, and a d or f level can depend strongly on the functional from which G₀W₀ starts.", "host's_gap_eV": 2.37, "levels": {"(+3/+1)": {"r²SCAN's_level_as_percent_of_HSE06's_gap": 42, "G₀W₀'s_level_above_its_valence_band_eV": 1.08, "as_percent_of_its_gap": 46, "steps": [{"from_charge": 3, "to_charge": 2, "G₀W₀'s_level_with_the_atoms_held_eV": 1.81, "r²SCAN's_relaxation_energy_eV": 0.67, "change_in_a_larger_supercell_eV": 0.1}, {"from_charge": 1, "to_charge": 2, "G₀W₀'s_level_with_the_atoms_held_eV": 0.3, "r²SCAN's_relaxation_energy_eV": 0.57, "change_in_a_larger_supercell_eV": 0.06}]}}}}, "HSE06": {"method": {"name": "HSE06 supercell at one k-point, with the atoms relaxed from where r²SCAN left them after a search in PBEsol, and corrected for its size, with r²SCAN's changes of energy in a larger supercell of 128 atoms", "program": "Our DFT code, after the semilocal runs in VASP 6.6.1, with our own scripts for the search, the relaxations and the size correction", "known_error": "As it's run here, against 18 measured levels of s and p elements on a site (13 in Si or Ge), this method was 0.08 eV off on average, or 9% of the gap (36% at worst), and mostly too high, where guessing mid-gap is 32% off. That passed our mark. The tests of the method as it's run here weren't blind: the calculation, and our rules for which values count, were refined after results on those cases had been seen, though nothing was fitted to them."}, "values": {"host_band_gap_eV": 2.11, "stable_charges": null, "transition_levels": [{"charges": "+3/+1", "above_valence_band_eV": 0.96, "below_conduction_band_eV": 1.15}, {"charges": "+1/0", "above_valence_band_eV": null, "below_conduction_band_eV": null}]}}, "DD-RSH-CAM": {"method": {"name": "DD-RSH-CAM supercell at one k-point, with the atoms relaxed from where r²SCAN left them after a search in PBEsol, and corrected for its size, with r²SCAN's changes of energy in a larger supercell of 128 atoms", "program": "Our DFT code, after the semilocal runs in VASP 6.6.1, with our own scripts for the search, the relaxations and the size correction", "known_error": "As it's run here, against 16 measured levels of s and p elements on a site (13 in Si or Ge), this method was 0.10 eV off on average, or 10% of the gap (42% at worst), and mostly too high, where guessing mid-gap is 31% off. That passed our mark. It gave no value for 2 more. The tests of the method as it's run here weren't blind: the calculation, and our rules for which values count, were refined after results on those cases had been seen, though nothing was fitted to them."}, "values": {"host_band_gap_eV": 2.68, "stable_charges": null, "transition_levels": [{"charges": "+3/+1", "above_valence_band_eV": 1.35, "below_conduction_band_eV": 1.33}, {"charges": "+1/0", "above_valence_band_eV": null, "below_conduction_band_eV": null}]}}}, "agreement": "This defect has no settled list of stable charges in HSE06 or DD-RSH-CAM, so the functionals aren't compared on those, or on whether it has donor or acceptor levels. The one level that can be compared is (+3/+1): r²SCAN, HSE06 and DD-RSH-CAM put it 42%, 45% and 50% of the way up their gaps, and differ by 8% of the gap. Levels that aren't settled in HSE06 and DD-RSH-CAM are left out of this comparison, and may differ more. These results aren't independent: the hybrids start from r²SCAN's structures and spins, or from each other's, and try no other charge, and r²SCAN takes HSE06's band edges.", "formation_energy_from_the_elements_in_mid_gap": {"about": "The guest comes from its element at 0 K, and any atom that it replaces returns to its own, so no compound limits their chemical potentials. The Fermi level is in the middle of HSE06's gap, and each method has its own lowest charge there. The elements have r²SCAN's structures and magnetic orders in each method, but for weak moments and moves worth under 0.05 eV, and any change that r²SCAN found in a larger supercell is added in each. Unless it's noted otherwise, the r²SCAN and rev-vdW-DF2 values are VASP's, shifted by our DFT code's difference from it on single points in r²SCAN. The HSE06 value comes from the same code and supercells as its levels, with no dispersion forces. The rev-vdW-DF2 value comes from single points in VASP on r²SCAN's structures and spins, at each charge within 0.5 eV of the lowest in r²SCAN. HSE06's and rev-vdW-DF2's formation energies haven't been checked against measurements.", "r²SCAN": {"program": "VASP, shifted towards our DFT code", "charge": 1, "energy_eV": 2.88}, "HSE06": {"no_value": "It isn't settled in this method."}, "rev-vdW-DF2": {"program": "VASP, shifted towards our DFT code", "charge": 1, "energy_eV": 2.33}, "agreement": {"on_the_sign": "they agree", "spread_eV": 0.55, "spread_as_percent_of_the_mean_size": 21}}, "explaining_quantities": {"about": "These are for the first supercell, and the charges that came out stable, except those whose energy is only an estimate. Each functional relaxes from the last one's structure, and stops once it's predicted to gain under 8 meV more (16 in r²SCAN, after its first step), so distances may be a few hundredths of an Å off its own minimum, or still the last one's. One k-point can split bonds that should be equal, by as much as 6% for a soft centre in a narrow gap, and so a splitting of that size doesn't show a real distortion. A guest's move off its site may be false too. Orbitals are Kohn–Sham ones at the supercell's one k-point, which misses the band edges, and count from that functional's own valence-band top with no correction for the cell's charge, so they aren't transition levels. The nearest atoms needn't all be bonded.", "host_band_edges_on_r²SCAN's_structure_with_the_mean_potentials_aligned": {"r²SCAN": {"valence_band_top_eV": 0.0, "conduction_band_bottom_eV": 1.53}, "HSE06": {"valence_band_top_eV": -0.39, "conduction_band_bottom_eV": 1.72}}, "host_static_permittivity_in_r²SCAN_principal_values": [9.1, 9.1, 9.1], "r²SCAN": {"moments_and_shares": "within VASP's atomic spheres", "nearest_atoms_of_the_replaced_atom_Å": {"S": [2.54, 2.54, 2.55, 2.55]}, "by_charge": {"+3": {"nearest_atoms_Å": {"S": [2.08, 2.08, 2.09, 2.1]}, "guest_off_its_site_Å": 0.01, "largest_move_of_a_host_atom_Å": 0.46, "the_cell's_moment_μB": 0, "highest_filled_orbital": {"eV": -0.17, "percent_on_the_guest": 0}, "lowest_empty_orbital": {"eV": 1.79, "percent_on_the_guest": 17}}, "+1": {"no_atom_moved_in_this_functional": true, "nearest_atoms_Å": {"S": [2.22, 2.24, 2.37, 2.78]}, "guest_off_its_site_Å": 0.09, "largest_move_of_a_host_atom_Å": 0.39, "the_cell's_moment_μB": 0, "highest_filled_orbital": {"eV": 0.47, "percent_on_the_guest": 19}, "lowest_empty_orbital": {"eV": 2.34, "percent_on_the_guest": 14}}}}, "HSE06": {"moments_and_shares": "Hirshfeld's and Voronoi's, in our DFT code", "nearest_atoms_of_the_replaced_atom_Å": {"S": [2.54, 2.54, 2.55, 2.55]}, "by_charge": {"+3": {"is_settled": false, "nearest_atoms_Å": {"S": [2.08, 2.08, 2.09, 2.09]}, "guest_off_its_site_Å": 0.02, "largest_move_of_a_host_atom_Å": 0.47, "the_cell's_moment_μB": 0, "highest_filled_orbital": {"eV": -0.21, "percent_on_the_guest": 0}, "lowest_empty_orbital": {"eV": 2.54, "percent_on_the_guest": 8}}, "+1": {"is_settled": false, "nearest_atoms_Å": {"S": [2.18, 2.19, 2.25, 2.98]}, "guest_off_its_site_Å": 0.11, "largest_move_of_a_host_atom_Å": 0.44, "the_cell's_moment_μB": 0, "highest_filled_orbital": {"eV": 0.62, "percent_on_the_guest": 16}, "lowest_empty_orbital": {"eV": 2.94, "percent_on_the_guest": 6}}}}, "DD-RSH-CAM": {"moments_and_shares": "Hirshfeld's and Voronoi's, in our DFT code", "nearest_atoms_of_the_replaced_atom_Å": {"S": [2.54, 2.54, 2.55, 2.55]}, "by_charge": {"+3": {"is_settled": false, "nearest_atoms_Å": {"S": [2.07, 2.07, 2.08, 2.08]}, "guest_off_its_site_Å": 0.01, "largest_move_of_a_host_atom_Å": 0.48, "the_cell's_moment_μB": 0, "highest_filled_orbital": {"eV": -0.22, "percent_on_the_guest": 0}, "lowest_empty_orbital": {"eV": 3.14, "percent_on_the_guest": 8}}, "+1": {"is_settled": false, "nearest_atoms_Å": {"S": [2.17, 2.18, 2.22, 2.97]}, "guest_off_its_site_Å": 0.11, "largest_move_of_a_host_atom_Å": 0.46, "the_cell's_moment_μB": 0, "highest_filled_orbital": {"eV": 0.72, "percent_on_the_guest": 16}, "lowest_empty_orbital": {"eV": 3.54, "percent_on_the_guest": 5}}}}}, "structure": {"host": {"relaxed_in": "r²SCAN", "relaxed_by": "our DFT code", "cell": {"a": 5.878}, "sites": [["Cd", "4a", 0, 0, 0], ["S", "4c", 0.25, 0.25, 0.25]], "starting_structure": "a measured one from the Crystallography Open Database"}, "defect_in_r²SCAN": {"supercell_vectors_Å": [[-8.816, 0.0, 8.816], [0.0, 8.816, 8.816], [-8.816, 8.816, 0.0]], "the_16_nearest_atoms_from_the_guest_by_charge_Å": {"+3": [["S", 1.22, 1.19, 1.2], ["S", -1.2, 1.2, -1.21], ["S", 1.21, -1.21, -1.2], ["S", -1.2, -1.22, 1.21], ["Cd", 0.1, -2.97, 2.97], ["Cd", -2.98, -2.98, -0.1], ["Cd", -0.1, -2.98, -2.98], ["Cd", -2.98, -0.09, -2.99], ["Cd", 2.99, -2.98, 0.1], ["Cd", -2.99, 0.12, 2.99], ["Cd", 2.99, -0.08, 2.99], ["Cd", -2.99, 3.0, 0.1], ["Cd", -0.1, 3.0, 3.0], ["Cd", 3.0, 0.12, -3.0], ["Cd", 3.01, 3.0, -0.11], ["Cd", 0.11, 3.01, -3.01]], "+1": [["S", -1.26, 1.37, -1.22], ["S", 1.21, 1.4, 1.26], ["S", -1.46, -1.2, 1.43], ["S", 1.65, -1.46, -1.69], ["Cd", 0.0, -2.84, 2.89], ["Cd", -2.92, -2.84, -0.03], ["Cd", 2.93, 0.01, 2.87], ["Cd", -2.9, -0.01, -2.96], ["Cd", 3.0, -2.9, -0.14], ["Cd", 0.11, -2.9, -3.04], ["Cd", -0.09, 3.03, 2.91], ["Cd", -2.94, 3.02, 0.07], ["Cd", -2.99, 0.17, 2.97], ["Cd", 2.96, 3.01, -0.13], ["Cd", 0.11, 3.0, -2.98], ["Cd", 3.05, 0.05, -3.08]]}}}, "notes": {"on all the methods": ["Charges from +3 to +1 were calculated, in a supercell of 54 atoms whose images lie 12.5 Å apart. There, at one mean-value k-point, away from Γ, VASP relaxed 27 defect structures with PBEsol, and then, with r²SCAN, the best at each charge that the defect held. A relaxation stops, often at its first step in the second functional, once it is predicted to gain under 4 meV more in the first or 8 meV in the second (16 after its first step), and that gain is counted. One that runs out of steps may have up to 50 meV left. The size correction (after Kumagai and Oba) uses a static permittivity of 9.1. Of the structures in PBEsol, 12 began from random distortions, at charges of +3, +2 and +1. Where PBEsol left other forms near the best there, the lowest few were relaxed in r²SCAN too. Last, four in PBEsol began from the best structure of a nearby charge. That stage found no clearly lower state that is counted. Since the first supercell's size can decide between close structures, one more of them, at a charge of +1, was relaxed in r²SCAN in a larger one too. No clearly lower state came of that.", "Only the nearest neighbours are listed, so longer bonds may be left out.", "Every value leaves out spin–orbit coupling, which in r²SCAN narrows the host's gap by 0.02 eV (1%).", "The host was relaxed with its symmetry kept. On a coarser k-mesh that both codes took, VASP's gap with the supercell's PAW files differs from our DFT code's in HSE06 by −0.006 eV (−0.3%), and in DD-RSH-CAM by +0.008 eV (+0.3%).", "DD-RSH-CAM's share of exact exchange comes from the electronic permittivity in r²SCAN, and wasn't made self-consistent. Fitted to the screening in the random-phase approximation on r²SCAN's bands, its inverse range is 1.23 Å⁻¹.", "The search can still miss a lower structure. In 91 settled defects of a random sample, twelve further random starting structures at each charge that they held lowered the least energy at some Fermi level by over 0.1 eV in 11, in r²SCAN's first supercell. The median of those falls was 0.4 eV (17% of the gap), and the largest 1.9 eV. Counting unstable charges too, 27 of 424 states fell by over 0.1 eV. This record's values include no such further random structures.", "To scale any error here, 0.1 eV is 4.7% of this crystal's gap in HSE06. The tests and other runs of ours that the methods' notes cite mostly used earlier builds of the programs."], "on r²SCAN": ["Aligned by the mean electrostatic potential, HSE06's valence-band top lies 0.39 eV below r²SCAN's, and its conduction-band bottom 0.19 eV above r²SCAN's, whose gap is 1.53 eV with the supercell's settings. Unless it is said below, a deep level stays put while those edges move, so its depth changes by that edge's shift.", "With r²SCAN, VASP also relaxed the states that are stable or nearly so in a larger supercell, of 128 atoms whose images lie 16.6 Å apart, and corrected them likewise. That changed their energies by −0.10 eV at +3, −0.01 eV at +2 and +0.05 eV at +1. The results include those changes, while the structures and the relaxation that follows a capture are the first cell's. Any other charge takes the change of the nearest one that was repeated. Counting from the valence-band top, the first cell alone gave (+3/+1) at 0.81 eV; (+1/0) shallow, about 0.027 eV from the conduction-band bottom by a hydrogen-like model. Not all of that is settled.", "The level (+3/+1) takes more than one electron at once (negative U), and there the charge +2 lies 0.13 eV higher.", "At a charge of +3, it has 4 S at 2.09 Å, where Cd had 4 S at 2.55 Å. At a charge of +1, it has 3 S at 2.22 to 2.37 Å, where Cd had 4 S at 2.55 Å (of which 1 S is now 2.78 Å away).", "At a charge of +3 the defect can capture an electron from the conduction-band bottom, which frees 1.10 eV. The atoms then move, by 4.6 amu^½ Å in mass-weighted distance, and give 0.67 eV to phonons, so the emission peaks at 0.42 eV. Of that relaxation, 0.10 eV is the correction for the cell's size, mostly for the ions' polarisation beyond it. The motion and its forces are only those within the cell. By the forces that set off that motion, the phonons' mean energy is 21 meV, and so the Huang–Rhys factor is 32. That makes the band 0.28 eV wide at half its height in the cold, and 0.45 eV at 300 K. The two states' parabolas cross 0.07 eV up, which is the classical barrier to capture without light. Any error in HSE06's gap passes into these energies. This capture is at the level (+3/+2), 1.01 eV above the valence-band top and 1.10 eV below the conduction-band bottom. That isn't among the levels above, since the state at a charge of +2 misses being stable by 0.13 eV where it comes nearest. In that state, with one unpaired electron and 61% of the atoms' spin on one S and one P, it has 4 S at 2.13 to 2.58 Å, where Cd had 4 S at 2.55 Å. Stiff modes rule the phonons' mean energy, so the Huang–Rhys factor is a lower bound. By these energies so much of what the capture frees goes to phonons that it would hardly give light, so its peak and width are only for information. In our tests of an earlier version of this method in GaN, emission peaks were 0.15 to 0.9 eV too low, or 4 to 26% of its gap.", "No run was made at a negative charge, since the search stops where PBEsol shows no level of the defect's own for more electrons, so such a state isn't ruled out. No search was made for a distortion that traps its electron on the host's atoms, and one so light is taken to stay free.", "No charge more negative than +1 was calculated. The defect may rearrange again to take more carriers, so which of those are stable isn't known.", "These numbers aren't settled, and are only for information. With the Fermi level at the valence-band top, the formation energy came out at 3.91 eV at a charge of 0. Counted from the valence-band top, the runs put the level (+1/0) at 2.08 eV.", "The size correction reaches 1.7 eV in the first supercell, so the energy at a charge of +3 is less sure.", "The formation energies count from the elements at 0 K, and not from a real growth, since a compound that limits that is held out so that predictions can be checked on it. So they don't tell how readily the defect forms, and may be below zero."], "on HSE06": ["Our DFT code then relaxed the perfect cell and three of the defect's structures in HSE06, on the same lattice. The perfect cell's atoms hardly moved. The valence-band top is the perfect cell's highest level, moved by HSE06's step from its k-point to the true top, and the gap of 2.1 eV is HSE06's by our DFT code.", "The study in r²SCAN has these doubts. No charge more negative than +1 was calculated. The defect may rearrange again to take more carriers, so which of those are stable isn't known. The hybrid started only from its structures, so a level beside a charge of 0 isn't settled here either.", "At each structure's end our DFT code searched for a lower electronic state, with the net spin free. The atoms were held in that search, so it can miss a state that is lower only once they have moved. For the states that count it found none more than 0.03 eV lower.", "With r²SCAN, VASP also relaxed the states that are stable or nearly so in a larger supercell, of 128 atoms whose images lie 16.6 Å apart, and corrected them likewise. That changed their energies by −0.10 eV at +3, −0.01 eV at +2 and +0.05 eV at +1. HSE06 wasn't run in that cell, and its energies at those charges are given the same changes. Any other charge takes the change of the nearest one that was repeated.", "As the Fermi level rises through the gap, the defect's charge seems to go from +3 to +1, then 0. (+3/+1) lies 0.96 eV above the valence-band top and 1.15 eV below the conduction-band bottom. It takes more than one electron at once (negative U), and there the charge +2 lies 0.22 eV higher. (+1/0) is shallow: no supercell had that charge, and a hydrogen-like model with a calculated band mass of 0.17 free-electron masses binds it by roughly 0.027 eV. No negative state was found to be stable in the gap.", "Counting from the valence-band top, the study from r²SCAN's energies, in the same gap, has (+3/+1) at 0.88 eV; (+1/0) shallow, about 0.027 eV from the conduction-band bottom by a hydrogen-like model. Not all of that study's levels are settled.", "At a charge of +3, it has 4 S at 2.09 Å, where Cd had 4 S at 2.55 Å. At a charge of +1, it has 3 S at 2.18 to 2.25 Å, where Cd had 4 S at 2.55 Å (of which 1 S is now 2.98 Å away).", "The defect's own relaxation in HSE06 gained 0.01 eV at +3, 0.01 eV at +2 and 0.08 eV at +1.", "The following capture's numbers are only for information, and aren't settled, since one of its two states isn't counted as stable. At a charge of +2 the defect can capture a hole from the valence-band top, which frees 1.18 eV. The atoms then move, by 4.7 amu^½ Å in mass-weighted distance, and give 1.35 eV to phonons, which is more than that, so it gives off no light. Of that relaxation, 0.21 eV is the correction for the cell's size, mostly for the ions' polarisation beyond it. The motion and its forces are only those within the cell. By the forces that set off that motion, the phonons' mean energy is 26 meV, and so the Huang–Rhys factor is 53. The two states' parabolas cross 0.00 eV up, which is the classical barrier to capture without light. Any error in HSE06's gap passes into these energies. This capture is at the level (+3/+2), 1.18 eV above the valence-band top and 0.92 eV below the conduction-band bottom. That isn't among the levels above, since the state at a charge of +2 misses being stable by 0.22 eV where it comes nearest. In that state, with one unpaired electron and 56% of the atoms' spin on one S and one P, it has 4 S at 2.13 to 2.59 Å, where Cd had 4 S at 2.55 Å.", "No run was made at a charge of 0, so a deeper state there isn't ruled out. No run was made at a negative charge, since the search stops where PBEsol shows no level of the defect's own for more electrons, so such a state isn't ruled out. No search was made for a distortion that traps its electron on the host's atoms, and one so light is taken to stay free."], "on DD-RSH-CAM": ["Our DFT code then relaxed the perfect cell and three of the defect's structures in DD-RSH-CAM, on the same lattice. The perfect cell's atoms hardly moved. The valence-band top is the perfect cell's highest level, moved by DD-RSH-CAM's step from its k-point to the true top, and the gap of 2.7 eV is DD-RSH-CAM's by our DFT code. DD-RSH-CAM's share of exact exchange falls from 100% at short range to 18% at long range, which is the inverse of the crystal's electronic permittivity, and is half way between at 0.4 Å.", "The study in r²SCAN has these doubts. No charge more negative than +1 was calculated. The defect may rearrange again to take more carriers, so which of those are stable isn't known. The hybrid started only from its structures, so a level beside a charge of 0 isn't settled here either.", "At each structure's end our DFT code searched for a lower electronic state, with the net spin free. The atoms were held in that search, so it can miss a state that is lower only once they have moved. For the states that count it found none more than 0.03 eV lower.", "With r²SCAN, VASP also relaxed the states that are stable or nearly so in a larger supercell, of 128 atoms whose images lie 16.6 Å apart, and corrected them likewise. That changed their energies by −0.10 eV at +3, −0.01 eV at +2 and +0.05 eV at +1. DD-RSH-CAM wasn't run in that cell, and its energies at those charges are given the same changes. Any other charge takes the change of the nearest one that was repeated.", "As the Fermi level rises through the gap, the defect's charge seems to go from +3 to +1, then 0. (+3/+1) lies 1.35 eV above the valence-band top and 1.33 eV below the conduction-band bottom. It takes more than one electron at once (negative U), and there the charge +2 lies 0.24 eV higher. (+1/0) is shallow: no supercell had that charge, and a hydrogen-like model with a calculated band mass of 0.17 free-electron masses binds it by roughly 0.027 eV. No negative state was found to be stable in the gap.", "Counting from the valence-band top, the study from r²SCAN's energies, in HSE06's gap of 2.1 eV, has (+3/+1) at 0.88 eV; (+1/0) shallow, about 0.027 eV from the conduction-band bottom by a hydrogen-like model. That puts (+3/+1) 1.22 eV below HSE06's conduction-band bottom. Not all of that study's levels are settled.", "At a charge of +3, it has 4 S at 2.07 Å, where Cd had 4 S at 2.55 Å. At a charge of +1, it has 3 S at 2.17 to 2.22 Å, where Cd had 4 S at 2.55 Å (of which 1 S is now 2.97 Å away).", "The defect's own relaxation in DD-RSH-CAM gained 0.02 eV at +3, 0.02 eV at +2 and 0.10 eV at +1.", "The following capture's numbers are only for information, and aren't settled, since one of its two states isn't counted as stable. At a charge of +2 the defect can capture an electron from the conduction-band bottom, which frees 1.56 eV. The atoms then move, by 4.3 amu^½ Å in mass-weighted distance, and give 0.71 eV to phonons, so the emission peaks at 0.85 eV. Of that relaxation, 0.11 eV is the correction for the cell's size, mostly for the ions' polarisation beyond it. The motion and its forces are only those within the cell. By the forces that set off that motion, the phonons' mean energy is 29 meV, and so the Huang–Rhys factor is 24. That makes the band 0.34 eV wide at half its height in the cold, and 0.48 eV at 300 K. The two states' parabolas cross 0.25 eV up, which is the classical barrier to capture without light. Any error in DD-RSH-CAM's gap passes into these energies. This capture is at the level (+2/+1), 1.12 eV above the valence-band top and 1.56 eV below the conduction-band bottom. That isn't among the levels above, since the state at a charge of +2 misses being stable by 0.24 eV where it comes nearest. In that state, with one unpaired electron and 57% of the atoms' spin on one S and one P, it has 4 S at 2.12 to 2.57 Å, where Cd had 4 S at 2.55 Å.", "No run was made at a charge of 0, so a deeper state there isn't ruled out. No run was made at a negative charge, since the search stops where PBEsol shows no level of the defect's own for more electrons, so such a state isn't ruled out. No search was made for a distortion that traps its electron on the host's atoms, and one so light is taken to stay free."]}, "run_times": ["HSE06 single point, with a search for lower states, in our DFT code, 2 runs (54 atoms): 143 to 333 s each on 8 vCPUs (AMD EPYC, Intel Xeon).", "HSE06 relaxation, with a search for lower states, in our DFT code, 4 runs (54 atoms): 67 to 983 s each on 8 vCPUs (AMD EPYC, Intel Xeon).", "HSE06 band edges of the host in our DFT code (2 atoms): 5 s on 16 vCPUs (AMD EPYC).", "DD-RSH-CAM single point, with a search for lower states, in our DFT code, 2 runs (54 atoms): 158 to 201 s each on 8 vCPUs (AMD EPYC, Intel Xeon).", "DD-RSH-CAM relaxation, with a search for lower states, in our DFT code, 4 runs (54 atoms): 152 to 1,029 s each on 8 vCPUs (AMD EPYC, Intel Xeon).", "DD-RSH-CAM band edges of the host in our DFT code (2 atoms): 7 s on 16 vCPUs (AMD EPYC).", "HSE06 single point of a reference in our DFT code, 2 runs (2 to 4 atoms): 9 to 17 s each on 8 vCPUs (AMD EPYC).", "r²SCAN single point, with a search for lower states, in our DFT code, 3 runs (54 atoms): 43 to 133 s each on 8 vCPUs (AMD EPYC, Intel Xeon).", "r²SCAN single point of a reference in our DFT code, 2 runs (2 to 4 atoms): 3 to 5 s each on 8 vCPUs (AMD EPYC).", "G₀W₀ of the host in our DFT code (2 atoms): 7 s on 16 vCPUs (AMD EPYC).", "G₀W₀ of a doped supercell in our DFT code, 2 runs (54 atoms): 196 to 312 s each on 16 vCPUs (AMD EPYC, Intel Xeon)."]}